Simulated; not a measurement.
{"formula": "AgCuCdSiS4", "space_group": "I-4", "property": "point defect", "of": {"defect": "S vacancy"}, "method": {"name": "DD-RSH-CAM supercell at one k-point, with the atoms held where r²SCAN left them after a search in PBEsol, and corrected for its size", "program": "VASP 6.6.1, with our DFT code for the band gap and the permittivities, and pydefect 0.10.1 for the correction", "known_error": "Seven anion vacancies' levels were 0.2 eV from measured ones on average."}, "notes": ["Charges from +2 to −2 were calculated, in a supercell of 48 atoms whose images lie 10.3 Å apart. There, at one mean-value k-point, away from Γ, VASP relaxed 13 defect structures with PBEsol, and then, with r²SCAN, the best at each charge that the defect held. A relaxation stops, often at its first step in the second functional, once it is predicted to gain under 4 meV more in the first or 8 meV in the second, and that gain is counted. One that runs out of steps may have up to 50 meV left. The size correction (after Kumagai and Oba) uses a static permittivity of 8.5 to 9.9 by axis.", "Only the nearest neighbours are listed, so longer bonds may be left out.", "The remaining notes are on the crystal's structure and ground state.", "r²SCAN puts Cu's and Ag's filled d levels too high, so such a compound's gap is typically 0.6 to 1.1 eV too narrow, and can close."], "structure": {"cell": {"a": 5.555, "c": 10.663}, "sites": [["Ag", "2a", 0, 0, 0], ["Cu", "2b", 0, 0, 0.5], ["Cd", "2c", 0, 0.5, 0.25], ["Si", "2d", 0, 0.5, 0.75], ["S", "8g", 0.1992, 0.2644, 0.6291]], "relaxed_in": "r²SCAN", "starting_structure": "a calculated one from the Open Quantum Materials Database"}, "values": {"host_band_gap_eV": 2.72, "stable_charges": [2, 0, -1], "transition_levels": [{"charges": "+2/0", "above_valence_band_eV": 0.77, "below_conduction_band_eV": 1.94}, {"charges": "0/-1", "above_valence_band_eV": 2.39, "below_conduction_band_eV": 0.32}]}, "ground_state": {"method": "r²SCAN", "program": "our DFT code", "energy_above_hull_meV_per_atom": 11, "magnetic_order": "none"}, "notes_on_the_results": {"notes": ["VASP then ran DD-RSH-CAM on five of the defect's structures and on the perfect cell, with the atoms held. Those are the states that were stable in r²SCAN or might become so, and the hybrid hasn't tested any other charge. The valence-band top is the perfect cell's highest level, moved by r²SCAN's step from its k-point to the true top, and the gap of 2.7 eV is DD-RSH-CAM's by our DFT code. DD-RSH-CAM's share of exact exchange falls from 100% at short range to 16% at long range, which is the inverse of the crystal's electronic permittivity, and is half way between at 0.4 Å. In our tests DD-RSH-CAM gives Cu₂O its measured gap, but makes those of CuCl, CuBr and CuI 0.5 to 0.8 eV too wide.", "As the Fermi level rises through the gap, the defect's charge goes from +2 to 0, then −1. (+2/0) lies 0.77 eV above the valence-band top and 1.94 eV below the conduction-band bottom. It takes more than one electron at once (negative U), and there the charge +1 lies 0.33 eV higher. (0/−1) lies 2.39 eV above the valence-band top and 0.32 eV below the conduction-band bottom.", "Counting from the valence-band top, the study from r²SCAN's energies, in HSE06's gap of 2.1 eV, has (+2/0) at 0.39 eV; (0/−1) at 1.93 eV. That puts (+2/0) 1.72 eV and (0/−1) 0.18 eV below HSE06's conduction-band bottom.", "At a charge of +2, its nearest Si (at first 2.14 Å away) moves about 0.6 Å outwards, its nearest Cu (at first 2.30 Å away) moves about 0.65 Å outwards, its nearest Ag (at first 2.53 Å away) moves about 0.55 Å outwards, and its nearest Cd (at first 2.57 Å away) moves about 0.65 Å outwards. At a charge of 0, one Ag atom nearby moves 1.2 Å towards the site, and then has 1 Si at 2.56 Å, 3 S at 2.79 to 2.98 Å and 1 Cd at 2.80 Å. At a charge of −1, with one unpaired electron and 52% of the atoms' spin on one Cd, one Si and one Ag, one Ag atom nearby moves 1.3 Å towards the site, and then has 1 Si at 2.54 Å, 1 Cd at 2.72 Å, 1 Cu at 2.77 Å and 3 S at 2.96 to 3.05 Å."]}, "run_times": {"this_property": ["Our DFT code, r²SCAN DFPT permittivity and Born charges with their ground state (8 atoms, 128 k-points, further k-points of its own for the field's response): 30 s on 16 vCPUs (AMD EPYC).", "Our DFT code, RPA@r²SCAN dielectric matrix at one q-point with its ground state (8 atoms, 4 k-points, 686 empty bands, 150 eV screening cutoff): 12 s on 16 vCPUs (AMD EPYC).", "Our DFT code, DD-RSH-CAM single point (8 atoms, 5×5×5 k-mesh): 64 s on 16 vCPUs (AMD EPYC).", "Our DFT code, DD-RSH-CAM's screened stand-in single point with band energies (8 atoms, 5×5×5 k-mesh, bands at 1 k-point): 93 s on 16 vCPUs (AMD EPYC).", "Our DFT code, r²SCAN single point (8 atoms, 4×4×4 k-mesh): 8 s on 4 vCPUs (AMD EPYC).", "Our DFT code, HSE06 single point with band energies (8 atoms, 5×5×5 k-mesh, bands at 1 k-point): 57 s on 16 vCPUs (AMD EPYC).", "Our DFT code, r²SCAN single point with band energies (8 atoms, 128 k-points, bands at 4 k-points): 10 s on 4 vCPUs (AMD EPYC).", "Our DFT code, r²SCAN DFPT Γ-point phonons, permittivity and Born charges with their ground state (8 atoms, 128 k-points, further k-points of its own for the field's response): 43 s on 16 vCPUs (AMD EPYC).", "pydefect, finite-size charge corrections, 18 runs: 2 to 3 s each on 4 vCPUs (AMD EPYC), summing to 43 s.", "Its runs, timed or not, include those on the perfect crystal, and the semilocal search for the defect's structures."]}}